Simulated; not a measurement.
{"series": "Responses to fields and strains: Fluorite oxides with 3 Pb on cation sites and 3 anion vacancies, in a cell of 32 formula units, stress-free", "what_changes": "the host", "about": "These values are gathered from the members' own records, and the series may have further members that aren't given here. A pair of members is compared in the methods that have both. The methods disagree on it if two put it in opposite orders, each by more than any stated margin, and it's otherwise too close to tell if one is within that margin. Signs are counted likewise. A percentage is null where the mean size is within the margin. Agreement between methods doesn't show that they're right.", "quantities": [{"quantity": "the polar phase's mean static permittivity", "methods_and_checks": ["DFT, for one domain at 0 K, from structures that the learned potential PET-MAD proposed. Each functional has its own relaxations. Against measurements, the static permittivity of stress-free cells in r²SCAN+rVV10 had errors of −31 to +145% (8 values) in HfO2 and its alloys and −11 to +27% (6 values) in ZrO2 and its alloys."], "members": [{"member": "Hf0.5Zr0.5O2", "r²SCAN+rVV10": 25.3, "r²SCAN": 26.8, "PBEsol": 27.2, "LDA": 25.3, "HSE06": 26.5}, {"member": "HfO2", "r²SCAN+rVV10": 23.1, "r²SCAN": 23.9, "PBEsol": 24.7, "LDA": 23.2, "HSE06": 23.3}, {"member": "ZrO2", "r²SCAN+rVV10": 27.5, "r²SCAN": 28.9, "PBEsol": 29.6, "LDA": 27.4, "HSE06": 28.9}], "agreement": {"margin": 0.3, "all methods": {"on_each_member's_sign": {"agree": 3, "disagree": 0}, "on_each_pair's_order": {"agree": 3, "disagree": 0}}, "r²SCAN against r²SCAN+rVV10": {"on_each_member's_sign": {"agree": 3, "disagree": 0}, "on_each_pair's_order": {"agree": 3, "disagree": 0}, "mean_difference": 1.23, "mean_absolute_difference_as_percent_of_the_mean_size": 4.9, "mean_absolute_difference_in_changes_between_members_as_percent_of_their_mean_size": 15.9}, "PBEsol against r²SCAN+rVV10": {"on_each_member's_sign": {"agree": 3, "disagree": 0}, "on_each_pair's_order": {"agree": 3, "disagree": 0}, "mean_difference": 1.87, "mean_absolute_difference_as_percent_of_the_mean_size": 7.4, "mean_absolute_difference_in_changes_between_members_as_percent_of_their_mean_size": 11.4}, "LDA against r²SCAN+rVV10": {"on_each_member's_sign": {"agree": 3, "disagree": 0}, "on_each_pair's_order": {"agree": 3, "disagree": 0}, "mean_difference": 0.0, "mean_absolute_difference_as_percent_of_the_mean_size": 0.3, "mean_absolute_difference_in_changes_between_members_as_percent_of_their_mean_size": 4.5}, "HSE06 against r²SCAN+rVV10": {"on_each_member's_sign": {"agree": 3, "disagree": 0}, "on_each_pair's_order": {"agree": 3, "disagree": 0}, "mean_difference": 0.933, "mean_absolute_difference_as_percent_of_the_mean_size": 3.7, "mean_absolute_difference_in_changes_between_members_as_percent_of_their_mean_size": 27.3}}}, {"quantity": "the polar phase's e33, in C/m²", "methods_and_checks": ["DFT, for one domain at 0 K, from structures that the learned potential PET-MAD proposed. Each functional has its own relaxations. Signs are for an axis along the polarisation, as counted from the fluorite structure. This quantity wasn't checked against measurements in HfO2 or ZrO2."], "members": [{"member": "Hf0.5Zr0.5O2", "r²SCAN": -1.64, "PBEsol": -1.69, "LDA": -1.76, "HSE06": -1.67}, {"member": "HfO2", "r²SCAN": -1.42, "PBEsol": -1.54, "LDA": -1.56, "HSE06": -1.45}, {"member": "ZrO2", "r²SCAN": -1.6, "PBEsol": -1.84, "LDA": -1.98, "HSE06": -1.71}]}, {"quantity": "the polar phase's d33 with its plane clamped, in pm/V", "methods_and_checks": ["DFT, for one domain at 0 K, from structures that the learned potential PET-MAD proposed. Each functional has its own relaxations. Signs are for an axis along the polarisation, as counted from the fluorite structure. This quantity wasn't checked against measurements in HfO2 or ZrO2."], "members": [{"member": "Hf0.5Zr0.5O2", "r²SCAN": -5.22, "PBEsol": -5.67, "LDA": -5.66, "HSE06": -5.36}, {"member": "HfO2", "r²SCAN": -4.3, "PBEsol": -4.95, "LDA": -4.76, "HSE06": -4.38}, {"member": "ZrO2", "r²SCAN": -5.22, "PBEsol": -6.35, "LDA": -6.58, "HSE06": -5.68}]}, {"quantity": "the tetragonal phase's mean static permittivity", "methods_and_checks": ["DFT, for one domain at 0 K, from structures that the learned potential PET-MAD proposed. Each functional has its own relaxations. Against measurements, the static permittivity of stress-free cells in r²SCAN+rVV10 had errors of −31 to +145% (8 values) in HfO2 and its alloys and −11 to +27% (6 values) in ZrO2 and its alloys."], "members": [{"member": "Hf0.5Zr0.5O2", "note": "In every method the tetragonal cell has distorted with the cell's own period, and only 33 to 39% of the Hf and Zr that could have eight bonds keep them. That can halve its permittivity.", "r²SCAN+rVV10": 28.5, "r²SCAN": 29.4, "PBEsol": 30.2, "LDA": 29.4, "HSE06": 28.6}, {"member": "HfO2", "note": "In every method the tetragonal cell has distorted with the cell's own period, and only 28 to 33% of the Hf and Zr that could have eight bonds keep them. That can halve its permittivity.", "r²SCAN+rVV10": 30.5, "r²SCAN": 28.6, "PBEsol": 29.7, "LDA": 28.5, "HSE06": 28.3}, {"member": "ZrO2", "note": "In every method the tetragonal cell has distorted with the cell's own period, and only 33 to 50% of the Hf and Zr that could have eight bonds keep them. That can halve its permittivity.", "r²SCAN+rVV10": 31.1, "r²SCAN": 32.6, "PBEsol": 32.7, "LDA": 38.0, "HSE06": 31.6}], "agreement": {"margin": 0.3, "all methods": {"on_each_member's_sign": {"agree": 3, "disagree": 0}, "on_each_pair's_order": {"agree": 2, "disagree": 1}}, "r²SCAN against r²SCAN+rVV10": {"on_each_member's_sign": {"agree": 3, "disagree": 0}, "on_each_pair's_order": {"agree": 2, "disagree": 1}, "mean_difference": 0.167, "mean_absolute_difference_as_percent_of_the_mean_size": 4.8, "mean_absolute_difference_in_changes_between_members_as_percent_of_their_mean_size": 130.8}, "PBEsol against r²SCAN+rVV10": {"on_each_member's_sign": {"agree": 3, "disagree": 0}, "on_each_pair's_order": {"agree": 2, "disagree": 1}, "mean_difference": 0.833, "mean_absolute_difference_as_percent_of_the_mean_size": 4.6, "mean_absolute_difference_in_changes_between_members_as_percent_of_their_mean_size": 96.2}, "LDA against r²SCAN+rVV10": {"on_each_member's_sign": {"agree": 3, "disagree": 0}, "on_each_pair's_order": {"agree": 2, "disagree": 1}, "mean_difference": 1.93, "mean_absolute_difference_as_percent_of_the_mean_size": 10.9, "mean_absolute_difference_in_changes_between_members_as_percent_of_their_mean_size": 342.3}, "HSE06 against r²SCAN+rVV10": {"on_each_member's_sign": {"agree": 3, "disagree": 0}, "on_each_pair's_order": {"agree": 2, "disagree": 0, "too_close_to_tell": 1}, "mean_difference": -0.533, "mean_absolute_difference_as_percent_of_the_mean_size": 3.1, "mean_absolute_difference_in_changes_between_members_as_percent_of_their_mean_size": 103.8}}}, {"quantity": "the monoclinic phase's mean static permittivity", "methods_and_checks": ["DFT, for one domain at 0 K, from structures that the learned potential PET-MAD proposed. Each functional has its own relaxations. Against measurements, the static permittivity of stress-free cells in r²SCAN+rVV10 had errors of −31 to +145% (8 values) in HfO2 and its alloys and −11 to +27% (6 values) in ZrO2 and its alloys."], "members": [{"member": "Hf0.5Zr0.5O2", "r²SCAN+rVV10": 23.3, "r²SCAN": 21.8, "PBEsol": 22.1, "LDA": 23.0, "HSE06": 21.0}, {"member": "HfO2", "r²SCAN+rVV10": 19.4, "r²SCAN": 19.8, "PBEsol": 20.4, "LDA": 19.6, "HSE06": 19.1}, {"member": "ZrO2", "r²SCAN+rVV10": 21.8, "r²SCAN": 22.2, "PBEsol": 22.7, "LDA": 21.4, "HSE06": 21.5}], "agreement": {"margin": 0.2, "all methods": {"on_each_member's_sign": {"agree": 3, "disagree": 0}, "on_each_pair's_order": {"agree": 2, "disagree": 1}}, "r²SCAN against r²SCAN+rVV10": {"on_each_member's_sign": {"agree": 3, "disagree": 0}, "on_each_pair's_order": {"agree": 2, "disagree": 1}, "mean_difference": -0.233, "mean_absolute_difference_as_percent_of_the_mean_size": 3.6, "mean_absolute_difference_in_changes_between_members_as_percent_of_their_mean_size": 48.7}, "PBEsol against r²SCAN+rVV10": {"on_each_member's_sign": {"agree": 3, "disagree": 0}, "on_each_pair's_order": {"agree": 2, "disagree": 1}, "mean_difference": 0.233, "mean_absolute_difference_as_percent_of_the_mean_size": 4.8, "mean_absolute_difference_in_changes_between_members_as_percent_of_their_mean_size": 56.4}, "LDA against r²SCAN+rVV10": {"on_each_member's_sign": {"agree": 3, "disagree": 0}, "on_each_pair's_order": {"agree": 3, "disagree": 0}, "mean_difference": -0.167, "mean_absolute_difference_as_percent_of_the_mean_size": 1.4, "mean_absolute_difference_in_changes_between_members_as_percent_of_their_mean_size": 15.4}, "HSE06 against r²SCAN+rVV10": {"on_each_member's_sign": {"agree": 3, "disagree": 0}, "on_each_pair's_order": {"agree": 2, "disagree": 1}, "mean_difference": -0.967, "mean_absolute_difference_as_percent_of_the_mean_size": 4.5, "mean_absolute_difference_in_changes_between_members_as_percent_of_their_mean_size": 51.3}}}]}